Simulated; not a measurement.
{"formula": "Mg30ZnCrO32", "space_group": "P4/mmm", "property": "band gap", "method": {"name": "HSE06, without phonons or spin–orbit coupling", "program": "dft", "known_error": "In our tests on 44 magnetic insulators of 3d metals, HSE06 missed the measured gap, mostly an edge of absorption, by 0.7 eV on average, and was usually too wide."}, "notes": ["Whether the gap is direct is left open, since the calculated cell is nearly 32 copies of a smaller one, whose bands it folds together.", "Excitations within a partly filled d shell can absorb light far below this gap.", "The remaining notes are on the crystal's structure and ground state.", "r²SCAN+U can choose the wrong magnetic order, or give one to a crystal that really has none."], "caution": "The crystal's structure or ground state is in some doubt; see the notes after the results.", "structure": {"cell": {"a": 8.446, "c": 8.393}, "sites": [["Mg", "1a", 0, 0, 0], ["Mg", "1c", 0.5, 0.5, 0], ["Mg", "2e", 0, 0.5, 0.5], ["Mg", "2f", 0, 0.5, 0], ["Mg", "4j", 0.25, 0.25, 0], ["Mg", "4k", 0.2492, 0.2492, 0.5], ["Mg", "8s", 0.2497, 0, 0.2501], ["Mg", "8t", 0.2482, 0.5, 0.2507], ["Zn", "1b", 0, 0, 0.5], ["Cr", "1d", 0.5, 0.5, 0.5], ["O", "2g", 0, 0, 0.2465], ["O", "2h", 0.5, 0.5, 0.2531], ["O", "4i", 0, 0.5, 0.248], ["O", "4l", 0.2502, 0, 0], ["O", "4m", 0.2515, 0, 0.5], ["O", "4n", 0.2513, 0.5, 0], ["O", "4o", 0.2406, 0.5, 0.5], ["O", "8r", 0.2501, 0.2501, 0.2502]], "relaxed_in": "r²SCAN+U (U = 1 eV on Cr)", "starting_structure": "a calculated one from the Materials Project"}, "values": {"band_gap_eV": 2.62, "gap_type": null, "least_direct_gap_eV": null, "sizes_of_the_largest_moments_within_atomic_spheres_μB": {"Cr": 3.15}}, "ground_state": {"method": "r²SCAN+U", "program": "dft", "energy_above_hull_meV_per_atom": 28, "band_gap_eV": 1.44, "magnetic_order": "ferromagnetic", "kind_of_order_is_decided_in_this_method": false}, "notes_on_the_results": {"notes": ["The remaining notes are on the crystal's structure and ground state.", "The magnetic order is undecided, since the lowest states are too close to rank with confidence. The spins lie 8.4 Å or more apart and hardly couple, so they would be paramagnetic at all but the lowest temperatures.", "The gap depends on the order: in r²SCAN+U and on the same k-points, another state, with opposed spins and no net moment, has a gap that is 0.07 eV wider."]}, "run_times": {"this_property": ["HSE06 single point with band energies (64 atoms, 8 k-points, bands at 3 k-points, spin-polarised): 32 s on 32 vCPUs (AMD EPYC)."]}}